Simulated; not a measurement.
{"title": "A matched pair for the selective deposition of Ru: Ru(EtCp)₂, with EtSH as the inhibitor, on Cu(111) and on SiOCH", "precursor": "Ru(EtCp)₂ [bis(ethylcyclopentadienyl)ruthenium]", "inhibitor": "EtSH [ethanethiol]", "co-reactant": "H₂ [hydrogen]", "series": ["Selective deposition: Ru(EtCp)₂ [bis(ethylcyclopentadienyl)ruthenium], after each inhibitor, on two surfaces. The first is bare Cu(111), and the second is methylated amorphous SiO₂ (a model of SiOCH), with 2.8 Si–CH₃ and 1.4 OH per nm²"], "method": "Plane-wave PAW DFT, on periodic slabs. Learned potentials quenched any glass and proposed the poses and paths, and r²SCAN+rVV10 refined the lowest, so it gives the structures, bond lengths and charges. The other functionals' energies are single points on those structures, with hybrids only where the slab has a gap. A lower pose or path may exist, and only a few sorts of first reaction were searched. On a layer those were up to three sorts at what is left of the surface, and one attack on the inhibitor.", "known_errors": "Such calculations failed our test of whether they predict a measured selectivity. A kinetic rule, which we fixed beforehand, turned their energies into a call of growth on one surface, on the other, or with no selectivity. It was right for 22 of 50 published cases (44%), where always saying “no selectivity” is right for 25. Of the 25 selective cases it got 6 and had 3 backwards, and it called 9 of the other 25 selective. Where all the functionals agreed it was right for 19 of 38. On 24 further cases it got 11, as does that same guess. This tests the slabs, the energies and that rule together, and says nothing of any one energy's accuracy. The simpler comparisons of rates that are given here weren't tested themselves, and neither they nor the methods' agreement should be read as a forecast of whether or where a film grows. Each surface is one small, ideal patch, which is taken to stay as it is. A rate is that of the most reactive site that was found, however scarce, so a face with few such sites can seem as reactive as one with many. Steps, grain boundaries, dirt, later reactions, the precursor's decomposition in the gas and the growth of nuclei are left out, so a ratio of first steps' rates isn't a film's selectivity. This method's transition states missed our check against measurements: r²SCAN+rVV10 put 18 of 19, mostly of small molecules on silicon and metals, lower against the gas than experiments do, and was off by 0.38 eV on average (76% of their mean size, or 3.7 decades in a rate at 250 °C), and rev-vdW-DF2 by 0.30 eV (59%). A second check judged r²SCAN+rVV10's mean errors by pass marks that we fixed beforehand. Its measurements are mostly of small molecules, and its desorptions mostly of weakly bound ones, near 200 K. The 55 free-energy barriers to desorption from metals were 22% off, mostly too high, which passes, but is no better than guessing one value for all (rev-vdW-DF2 was 30% off, mostly too low, and misses). Without Au and Ag r²SCAN+rVV10's error is 32%, which would miss. The 31 on bare oxides and graphite were 18% off, which passes (rev-vdW-DF2 was 29% off, and misses). The 20 prefactors of desorption were 1.5 decades off, mostly too high, which only just passes, but is no better than guessing one value for all. The 16 free-energy barriers to a first reaction on metals were 26% off, mostly too low, which misses (rev-vdW-DF2 was 26% off, mostly too low, and misses). The 14 free-energy barriers to a layer's decomposition on metals were 51% off, mostly too high, which misses, and is no better than guessing one value for all (rev-vdW-DF2 was 50% off, and misses). The worst was four times too high, in a perfect layer that left its fragments no free site, and 3 more layers gave no value. The 10 chances that a precursor reacts at a collision were 4.2 decades off, too high in 8, which misses, and is no better than guessing one value for all (rev-vdW-DF2 was 4.0 decades off, too high in 8, and misses). About half of those references are our estimates from the dose that saturates a face, whereas the calculation is for its best site. The 12 chances that H₂ or CH₄ reacts at a collision with a metal were 1.6 decades off, too high in 12, which passes (rev-vdW-DF2 was 1.0 decades off, too high in 10, and passes). The 43 full layers' densities were 27% off, which misses. On metals the outcome was right for 42 of 43 molecules that react on heating, and 18 of 27 that leave whole, which misses. Another 5 of its slowest cases hadn't ended. No rate was checked for a precursor of Mo, Ru or Hf, on a native oxide, or for any precursor on a layer. The SiOCH slab may not be in its lowest form. ", "definitions": "Energies are electronic ones, in eV, with no zero-point term. A binding energy, a top and a reaction energy count from the surface and the molecule apart, and are negative where they lie lower. A reaction's top is its highest saddle, or what stands in for one, and its products may lie higher still. Its barrier is that top above the whole molecule's bound state, as it's given. No barrier was searched between that state and the gas or a path's start, so the desorption barrier is taken as the binding's size. A reaction's values are those of the site where its path was followed, and its product may lie lower at another. A table of the fastest reaction's rates takes each method's own fastest at each temperature. But on a layer each reaction's way in from the gas was followed too, and gives the top where it's the harder step. A layer's loss counts from the intact layer, with any co-reactant apart. It's that of one of the better-held molecules, so a weaker one may go sooner, and the last ones later. A method that has no value for it is given r²SCAN+rVV10's in the fates. Those and the uptakes are a freshly dosed layer's, before any co-reactant. A star marks what is bound to the surface, and ·H a molecule or ligand that has taken up a hydrogen.", "rates": {"about": "Rates are by transition-state theory, from each named method's energies on r²SCAN+rVV10's structures, with a value for each temperature. The spread is the range of the methods' logarithms. rev-vdW-DF2 and optB88-vdW are close kin, so their agreement shows little. Gases are ideal, with their translation, rigid rotation, symmetry number and spin. Calculated vibrations are r²SCAN+rVV10's harmonic ones, of the whole molecule and of the surface's light atoms that it engages. A small imaginary one counts as real, and any under 50 cm⁻¹ is raised to that. Estimated vibrations come from a rule of ours, which turns a gas's rigid motions into soft vibrations and is fitted to calculated ones, so their prefactors are only typical ones. On 919 calculated states, most of them outside that fit, it misses the free energy's thermal part by 12% on average (about 13-fold in a rate at 280 °C), and by far more with bulky ligands, so it's shifted to match a like calculated state where there is one. For a bulky precursor that is bonded or reacting on an insulator's layer, that shift instead comes from fits of ours to how tightly its structure is held, made on about 4,000 calculated states. With each face left out in turn, they miss those states' thermal part by 5% on average (about threefold in a rate at 250 °C). They're less sure in the most crowded states, and at a top that is no saddle. On a conductor's layer the same fits are used, and are less sure, since they were made on insulators. They're corrected there by half of their mean miss on the clean face, for that precursor or else for others. Every site is taken to cover 0.2 nm², to match the calculated one, to ignore its neighbours and to trap each molecule that strikes it while it's empty. Desorption follows from that by detailed balance. “At once” marks a constant over kT/h, about 10¹³ s⁻¹, where this theory fails and no spread is given. A reaction's rate is how fast an unreacted site is converted for good, if that were its only reaction. A product can fall back until its by-product leaves, or until a further step uses it up, which is assumed to take a second. Only the time that a site spends unreacted is counted, so a rate can exceed that step's. A layer's group that leaves as a molecule counts as lost only once it's in the gas. An H atom that splits off an arriving molecule on a metal is assumed not to return. The rate includes the wait for a molecule, so it can't exceed the collisions, and methods that all reach that limit may still differ on the barrier. Tunnelling, other conformers and a weakly bound molecule's free gliding are left out, so the spread isn't the whole error. These are single steps on an ideal face, and not rates of growth.", "celsius": [150, 250, 350], "pressures_Pa": {"precursor": 10, "inhibitor": 100, "co-reactant": 100}}, "surfaces": {"Cu(111)": {"is": "bare Cu(111)", "work_function_eV": {"r²SCAN+rVV10": 4.93}}, "SiOCH": {"is": "methylated amorphous SiO₂ (a model of SiOCH), with 2.8 Si–CH₃ and 1.4 OH per nm²", "note": "This is one patch of 1.5 nm² of one glass, whose sites differ from each other and from other patches'. It has strained small rings, and hollows about 5 Å deep. Its methyls are all on top, where a real low-k film also has them inside, and often pores.", "slab's_band_edges_from_the_vacuum_eV": {"r²SCAN+rVV10": {"highest_filled": -7.73, "lowest_empty": -1.43}, "HSE06-D3(BJ)": {"highest_filled": -8.57, "lowest_empty": -1.24}}}}, "precursor_on_the_clean_surfaces": {"Cu(111)": {"cell": "0.88 nm², 64 atoms before the gas, 4×4 k-points and 510 eV", "whole_molecule": {"held_by": "no bond or hydrogen bond, going by distances", "shortest_distances_Å": {"its H to the face's Cu": 2.29}, "bader_charge_of_the_bound_molecule_e": -0.06, "binding_energy_eV": {"r²SCAN+rVV10": -1.11, "rev-vdW-DF2": -0.88, "optB88-vdW": -1.16, "spread": "0.28 eV (25%)"}, "vibrations": "calculated", "desorption": {"log10_prefactor_per_second_at_250_C": 16.8, "log10_rate_constant_per_second": {"r²SCAN+rVV10": [4.1, 6.6, 8.2], "rev-vdW-DF2": [6.8, 8.8, 10.0], "optB88-vdW": [3.6, 6.1, 7.8], "spread": [3.2, 2.7, 2.2]}}}, "fastest_reaction_by_r²SCAN+rVV10_at_250_C": {"equation": "Ru(EtCp)₂ → C₁₄H₁₇Ru* + H*, by C–H scission", "doubts": ["Some of these results are doubtful; see the notes after them."], "sort": "scission of one of its C–H bonds", "lengths_at_its_top_Å": {"C–H, parting": 1.61}, "bader_charge_of_the_gas's_atoms_at_its_end_e": -0.65, "reaction_energy_eV": {"r²SCAN+rVV10": -1.02, "rev-vdW-DF2": -0.47, "optB88-vdW": -0.62, "spread": "0.55 eV (54%)"}, "vibrations": "calculated and estimated", "log10_prefactor_per_second_at_250_C": 12.4, "notes_on_the_results": {"doubts": ["By r²SCAN+rVV10 at 250 °C its H could return within a second, so its rate holds only if that H is carried off.", "On its path the molecule comes near its periodic image, so the values include that contact."]}}, "other_reactions": [{"equation": "Ru(EtCp)₂ → Ru(EtCp)* + EtCp*", "doubts": ["Its top is the highest structure on the lowest way through all that DFT's search calculated, and may be no true saddle.", "Some of these results are doubtful; see the notes after them."], "r²SCAN+rVV10": {"reaction_energy_eV": -0.8}, "notes_on_the_results": {"doubts": ["At 250 °C its product mostly falls back.", "On its path the molecule comes near its periodic image, so the values include that contact."]}}]}, "SiOCH": {"cell": "1.45 nm², 109 atoms before the gas, 1×1 k-points and 540 eV", "whole_molecule": {"held_by": "no bond or hydrogen bond, going by distances", "shortest_distances_Å": {"its C to the face's H": 2.1}, "bader_charge_of_the_bound_molecule_e": 0.03, "binding_energy_eV": {"r²SCAN+rVV10": -0.84, "rev-vdW-DF2": -0.77, "optB88-vdW": -1.1, "HSE06-D3(BJ)": -0.97, "ωB97M-V": -0.9, "spread": "0.33 eV (39%)"}, "vibrations": "calculated", "desorption": {"log10_prefactor_per_second_at_250_C": 17.3, "log10_rate_constant_per_second": {"r²SCAN+rVV10": [8.6, 10.3, 11.4], "rev-vdW-DF2": [9.3, 10.9, 11.9], "optB88-vdW": [5.5, 7.8, 9.3], "HSE06-D3(BJ)": [7.0, 9.0, 10.3], "ωB97M-V": [7.8, 9.6, 10.8], "spread": [3.8, 3.1, 2.6]}}}, "fastest_reaction_by_r²SCAN+rVV10_at_250_C": {"equation": "O–H* + Ru(EtCp)₂ → O–Ru(EtCp)* + EtCpH", "doubts": ["Some of these results are doubtful; see the notes after them."], "sort": "exchange of its EtCp with the face's O–H", "lengths_at_its_top_Å": {"O–H, parting": 1.24, "H–C, forming": 1.35, "Ru–O, forming": 2.17}, "reaction_energy_with_the_by_product_in_the_gas_eV": {"r²SCAN+rVV10": 1.98, "rev-vdW-DF2": 1.89, "optB88-vdW": 1.57, "HSE06-D3(BJ)": 1.96, "ωB97M-V": 2.02, "spread": "0.45 eV (23%)"}, "desorption_barrier_of_the_by_product_eV": {"r²SCAN+rVV10": 1.73, "rev-vdW-DF2": 1.62, "optB88-vdW": 1.71, "HSE06-D3(BJ)": 1.57, "ωB97M-V": 1.57, "spread": "0.16 eV (9%)"}, "vibrations": "calculated", "log10_prefactor_per_second_at_250_C": 12.2, "notes_on_the_results": {"doubts": ["A stretch of its way has no located saddle, and a higher one may lie there."]}}}}, "inhibitor_on_the_clean_surfaces": {"Cu(111)": {"cell": "0.88 nm², 64 atoms before the gas, 4×4 k-points and 510 eV", "whole_molecule": {"held_by": "1 bond between its S and the face's Cu", "shortest_distances_Å": {"its S to the face's Cu": 2.34}, "bader_charge_of_the_bound_molecule_e": 0.08, "binding_energy_eV": {"r²SCAN+rVV10": -0.93, "rev-vdW-DF2": -0.74, "optB88-vdW": -0.78, "spread": "0.19 eV (20%)"}, "vibrations": "calculated", "desorption": {"log10_prefactor_per_second_at_250_C": 16.3, "log10_rate_constant_per_second": {"r²SCAN+rVV10": [6.3, 8.3, 9.5], "rev-vdW-DF2": [8.6, 10.1, 11.1], "optB88-vdW": [8.1, 9.7, 10.7], "spread": [2.3, 1.8, 1.6]}}}, "fastest_reaction_by_r²SCAN+rVV10_at_250_C": {"equation": "EtSH → SEt* + H*, by S–H scission", "doubts": ["Some of these results are doubtful; see the notes after them."], "sort": "scission of its S–H bond", "lengths_at_its_top_Å": {"S–H, parting": 1.68}, "bader_charge_of_the_gas's_atoms_at_its_end_e": -0.66, "reaction_energy_eV": {"r²SCAN+rVV10": -1.72, "rev-vdW-DF2": -1.29, "optB88-vdW": -1.27, "spread": "0.45 eV (26%)"}, "vibrations": "calculated", "log10_prefactor_per_second_at_250_C": 13.0, "notes_on_the_results": {"doubts": ["By r²SCAN+rVV10 at 250 °C its H could return within a second, so its rate holds only if that H is carried off.", "Its reaction energy is that of a lower form of the product, to which no way was calculated."]}}, "other_reactions": [{"equation": "EtSH → SH* + C₂H₅*", "r²SCAN+rVV10": {"reaction_energy_eV": -1.15}, "notes_on_the_results": {"doubts": ["At 250 °C its product mostly falls back."]}}]}, "SiOCH": {"cell": "1.45 nm², 109 atoms before the gas, 1×1 k-points and 540 eV", "whole_molecule": {"held_by": "1 hydrogen bond between its S and the face's H", "shortest_distances_Å": {"its S to the face's H": 2.31}, "bader_charge_of_the_bound_molecule_e": 0.04, "binding_energy_eV": {"r²SCAN+rVV10": -0.62, "rev-vdW-DF2": -0.61, "optB88-vdW": -0.78, "HSE06-D3(BJ)": -0.71, "ωB97M-V": -0.63, "spread": "0.17 eV (27%)"}, "vibrations": "calculated", "desorption": {"log10_prefactor_per_second_at_250_C": 16.0, "log10_rate_constant_per_second": {"r²SCAN+rVV10": [9.9, 11.1, 11.9], "rev-vdW-DF2": [10.2, 11.3, 12.0], "optB88-vdW": [8.1, 9.6, 10.6], "HSE06-D3(BJ)": [8.9, 10.3, 11.2], "ωB97M-V": [9.8, 11.0, 11.8], "spread": [2.1, 1.7, 1.4]}}}, "fastest_reaction_by_r²SCAN+rVV10_at_250_C": {"equation": "OH* + EtSH → SEt* + H₂O", "sort": "condensation of its S–H with the face's O–H group", "lengths_at_its_top_Å": {"S–H, parting": 1.77, "Si–O, parting": 1.8, "H–O, forming": 1.11, "Si–S, forming": 2.4}, "reaction_energy_with_the_by_product_in_the_gas_eV": {"r²SCAN+rVV10": 0.39, "rev-vdW-DF2": 0.34, "optB88-vdW": 0.28, "HSE06-D3(BJ)": 0.25, "ωB97M-V": 0.36, "spread": "0.14 eV (36%)"}, "desorption_barrier_of_the_by_product_eV": {"r²SCAN+rVV10": 0.36, "rev-vdW-DF2": 0.3, "optB88-vdW": 0.37, "HSE06-D3(BJ)": 0.32, "ωB97M-V": 0.33, "spread": "0.07 eV (19%)"}, "vibrations": "calculated and estimated", "log10_prefactor_per_second_at_250_C": 11.5}, "other_reactions": [{"equation": "EtSH → SEt* + H*, by S–H scission, opening one of the face's Si–O bonds", "r²SCAN+rVV10": {"reaction_energy_eV": -0.34}, "notes_on_the_results": {"doubts": ["At 250 °C its product mostly falls back."]}}]}}, "inhibitor_layers": {"Cu(111)": {"form": "a layer of C₂H₅S from EtSH, held by S–Cu bonds (EtSH → C₂H₅S* + ½ H₂)", "molecules_in_the_cell": 9, "molecules_per_nm2": 6.1, "height_Å": 5.3, "bonds_to_the_face": {"S–Cu": {"for_each_molecule": 3.0, "mean_Å": 2.32}}, "share_of_the_face_hidden_from_above": 0.97, "widest_opening_from_above_Å": 0.5, "widest_opening_with_one_missing_Å": 2.8, "energy_of_adding_the_first_eV": {"r²SCAN+rVV10": -1.36, "rev-vdW-DF2": -1.1, "optB88-vdW": -1.13, "spread": "0.26 eV (19%)"}, "loss_by_heat": {"equation": "C₂H₅S* → C₂H₅* + S*", "doubts": ["Some of these results are doubtful; see the notes after them."], "reaction_energy_eV": {"r²SCAN+rVV10": 0.7, "rev-vdW-DF2": 0.58, "optB88-vdW": 0.44, "spread": "0.26 eV (37%)"}, "vibrations": "calculated and estimated", "notes_on_the_results": {"doubts": ["By r²SCAN+rVV10 at 250 °C its product mostly falls back, so its rate of crossing is an upper limit on its decomposing by this path.", "A stretch of its way has no located saddle, and a higher one may lie there.", "In C₂H₅S* → C₂H₅* + S* nothing was followed to the gas. Its products lie where the path ended, which may be far above their lowest places. So the molecule may decompose nearly as fast as it crosses that top.", "At the top of C₂H₅S* → C₂H₅* + S* one of the face's Cu atoms is pulled 2.0 Å out of it. The top's energy includes that, so it isn't the reaction's on a flat face."]}}, "loss_by_H₂": {"equation": "C₂H₅S* + H₂ → EtSH + H*", "doubts": ["Some of these results are doubtful; see the notes after them."], "reaction_energy_with_the_by_product_in_the_gas_eV": {"r²SCAN+rVV10": 1.19, "rev-vdW-DF2": 1.07, "optB88-vdW": 1.14, "spread": "0.12 eV (10%)"}, "vibrations": "calculated", "log10_rate_per_molecule_per_second": {"r²SCAN+rVV10": [-7.4, -5.2, -3.8], "rev-vdW-DF2": [-7.6, -5.4, -3.9], "optB88-vdW": [-8.1, -5.8, -4.2], "spread": [0.7, 0.6, 0.4]}, "notes_on_the_results": {"doubts": ["A stretch of its way has no located saddle, and a higher one may lie there."]}}}, "SiOCH": {"no_layer": "No layer was built, since by r²SCAN+rVV10 the whole molecule leaves within a second even at 100 °C, and no reaction that was found would leave a lasting product within an hour at 1 kPa and up to 400 °C."}}, "precursor_on_a_full_layer": {"Cu(111)": {"note": "These take the layer as given, though r²SCAN+rVV10 doesn't show it to stay at 250 or 350 °C.", "cell": "1.48 nm², with 180 atoms in the slab and its layer, 2×2 k-points and a cutoff of 510 eV", "not_searched": ["The products of scission of its Ru–EtCp bond didn't keep their bonds as DFT relaxed them.", "The products of scission of one of its C–H bonds didn't keep their bonds as DFT relaxed them."], "whole_molecule": {"held_by": "no bond or hydrogen bond, going by distances", "shortest_distances_Å": {"its C to an inhibitor's H": 2.65}, "height_of_its_Ru_above_the_undisturbed_layer's_highest_heavy_atom_Å": 3.6, "bader_charge_of_the_bound_molecule_e": 0.01, "binding_energy_eV": {"r²SCAN+rVV10": -0.49, "rev-vdW-DF2": -0.39, "optB88-vdW": -0.63, "spread": "0.24 eV (49%)"}, "vibrations": "estimated", "desorption": {"log10_rate_constant_per_second": {"r²SCAN+rVV10": ["at once", "at once", "at once"], "rev-vdW-DF2": ["at once", "at once", "at once"], "optB88-vdW": [12.1, "at once", "at once"]}}}}}, "precursor_on_a_layer_with_one_molecule_missing": {"Cu(111)": {"note": "These take the layer as given, though r²SCAN+rVV10 doesn't show it to stay at 250 or 350 °C.", "cell": "1.48 nm², with 172 atoms in the slab and its layer, 2×2 k-points and a cutoff of 510 eV", "not_searched": ["The products of scission of its Ru–EtCp bond didn't keep their bonds as DFT relaxed them."], "whole_molecule": {"held_by": "no bond or hydrogen bond, going by distances", "shortest_distances_Å": {"its H to an inhibitor's H": 2.22}, "height_of_its_Ru_above_the_undisturbed_layer's_highest_heavy_atom_Å": 2.0, "bader_charge_of_the_bound_molecule_e": 0.0, "binding_energy_eV": {"r²SCAN+rVV10": -0.79, "rev-vdW-DF2": -0.68, "optB88-vdW": -1.01, "spread": "0.33 eV (42%)"}, "vibrations": "estimated", "desorption": {"log10_prefactor_per_second_at_250_C": 18.2, "log10_rate_constant_per_second": {"r²SCAN+rVV10": [10.2, 11.8, 12.8], "rev-vdW-DF2": [11.5, 12.8, "at once"], "optB88-vdW": [7.6, 9.6, 11.0], "spread": [3.9, 3.2, null]}}}, "fastest_reaction_by_r²SCAN+rVV10_at_250_C": {"equation": "Ru(EtCp)₂ → C₁₄H₁₇Ru* + H*, by C–H scission", "doubts": ["Some of these results are doubtful; see the notes after them."], "sort": "scission of one of its C–H bonds", "lengths_at_its_top_Å": {"C–H, parting": 1.85}, "reaction_energy_eV": {"r²SCAN+rVV10": 0.15, "rev-vdW-DF2": 0.56, "optB88-vdW": 0.37, "spread": "0.41 eV (273%)"}, "vibrations": "estimated", "log10_prefactor_per_second_at_250_C": 13.0, "notes_on_the_results": {"doubts": ["By r²SCAN+rVV10 at 250 °C its H could return within a second, so its rate holds only if that H is carried off."]}}}}, "comparison": {"about": "These are calculated steps on ideal slabs, and no forecast of whether or where a film grows, even where the methods agree. A rule that we built on such steps called 22 of 50 published cases of selective deposition rightly (44%), where always saying “no selectivity” gets 25. What follows comes from the same states as the rates above. The precursor's uptake is how often an empty site gains it for at least a second. Where the bound molecule stays that long, every collision is assumed to count, less any that a calculated saddle before that state turns back. Otherwise it's the collisions times the chance of its likeliest reaction that leaves its central atom there. It has a range where a product can fall back or carry that atom off, or where the whole molecule, if it ignored its neighbours, would fill most sites but leaves within a second, as the further step that uses that state up takes a second or no time. Where r²SCAN+rVV10 has a by-product leave within that second, its calculated exit is the further step, and gives no range. By our own criterion the inhibitor stays where a lone molecule takes the layer's form within 100 s at 100 Pa, and then can't return to the gas within a second. A form that loses an H to a metal, or an acidic one to a bare metallic nitride's N or a metal's adsorbed O (whose hop to the metal is assumed), stays instead unless it's over 0.2 eV uphill in free energy, with that H adsorbed or gone as H₂ at 0.1 Pa, and always where we lack the H's energy. The layer is then taken to be complete, unless heat removes one of its molecules, or takes one over the top of a scission on a metal (other than a β hydrogen's), within a second, which may only thin it, and the precursor then has no rate. Nor has it where a form that wouldn't last crosses such a top, or loses one of two fragments other than H, sooner than it returns to the gas. Otherwise, where no form stays the surface is taken to be clean, though a few molecules may still break there, and where only another form does, whose layer wasn't calculated, the precursor has no rate. A layer is full by our own cut-off on what a further molecule gains, and a missing molecule's site is as it was before the inhibitor came. Further bonds, cross-links and reactions of a molecule's leftover ligands are left out, and only a few sorts of loss were searched. A form that has given off a by-product is assumed not to return, though on a hydroxylated oxide it might, by taking a neighbouring OH's proton.", "the_inhibitor's_fate": {"Cu(111)": {"rev-vdW-DF2": ["thins or decomposes", "thins or decomposes", "thins or decomposes"], "optB88-vdW": ["thins or decomposes", "thins or decomposes", "thins or decomposes"]}, "SiOCH": {"r²SCAN+rVV10": ["reacts too slowly to stay", "reacts too slowly to stay", "reacts too slowly to stay"], "rev-vdW-DF2": ["reacts too slowly to stay", "reacts too slowly to stay", "reacts too slowly to stay"], "optB88-vdW": ["reacts too slowly to stay", "reacts too slowly to stay", "reacts too slowly to stay"], "HSE06-D3(BJ)": ["reacts too slowly to stay", "reacts too slowly to stay", "reacts too slowly to stay"], "ωB97M-V": ["reacts too slowly to stay", "reacts too slowly to stay", "reacts too slowly to stay"]}}, "log10_of_the_precursor's_uptake_on_Cu(111)_over_that_on_SiOCH": {"without the inhibitor": {"r²SCAN+rVV10": ["16.4 to 22.8", 15.8, 12.6], "rev-vdW-DF2": ["12.1 to 15.0", 11.2], "optB88-vdW": ["9.4 to 18.1", 9.8, 7.6]}}, "at_250_C": {"without the inhibitor": "By r²SCAN+rVV10, on Cu(111) the precursor is taken up by reacting (Ru(EtCp)₂ → C₁₄H₁₇Ru* + H*, by C–H scission), at about 10^1 s⁻¹. On Cu(111) that holds only if the H that it loses doesn't return. On SiOCH the precursor is taken up by reacting (O–H* + Ru(EtCp)₂ → O–Ru(EtCp)* + EtCpH), at under 10^-10 s⁻¹. On SiOCH part of that reaction's way has no calculated top, so the rate may be too high. Its calculated uptake is at least tenfold faster on Cu(111) by all 3 methods."}}, "run_times": {"about": "Measured hours of all the calculations that this pair draws on, most of which other records share. A card is a GPU.", "programs": ["dft", "dft", "PET-MAD-S 1.6.0", "simple-dftd3 1.7"], "r²SCAN+rVV10": {"core_hours": 2134.83, "card_hours": 0.04}, "rev-vdW-DF2": {"core_hours": 162.42}, "optB88-vdW": {"core_hours": 144.27}, "HSE06-D3(BJ)": {"core_hours": 0.17, "card_hours": 0.07}, "ωB97M-V": {"core_hours": 0.41, "card_hours": 0.14}, "searches, and other runs": {"core_hours": 616.8, "card_hours": 0.21}}}